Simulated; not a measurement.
{"reaction": "GaH3(AsH3) → GaH3 + AsH3", "what": "Loss of AsH3 from (arsine)trihydridogallium as a neutral molecule, in the gas", "ligands": {"AsH3": "arsine"}, "about": "Each species is calculated as one uncharged molecule in vacuum, in its lowest form found, whatever its form in a real solid, liquid or vapour. Molecules are chosen to fill series, and some have never been made.", "series": ["Loss of AsH3 from MH3(AsH3) as a neutral molecule, in the gas", "Loss of L from GaH3L as a neutral molecule, in the gas", "Loss of AsH3 from Ga(AsH3)Z3 as a neutral molecule, in the gas"], "method": {"program": "The DFT code, in Gaussian basis sets, with all electrons and scalar relativity (X2C).", "structures": "Shapes, conformers and spins were searched with the learned potential OrbMol-v2. The lowest few of each spin were then relaxed in PBE0-D3(BJ), which also gave the harmonic vibrations. That used x2c-TZVPPall on C and H, and the energies' basis on other atoms.", "energies": "Single points on those structures, each with a search for lower electronic states, in x2c-TZVPPall (quadruple zeta from K on) with added diffuse functions, and with no counterpoise correction. Open shells are unrestricted, and so is a singlet where that lowers it. Each species has the spin that is lowest in ωB97M-V, which is the main method. ωB97M(2) is a double hybrid.", "CCSD(T)": "On restricted Hartree–Fock orbitals, in x2c-TZVPPall, plus MP2's change on going to x2c-QZVPPall with added diffuse functions. Hf to Hg instead have cc-pwCVTZ-PP and cc-pwCVQZ-PP, with core potentials. The valence is correlated, with any shells just under it, and the rest is frozen. It isn't extrapolated to a complete basis.", "thermal_terms": "An ideal gas at 1 bar, of rigid rotors with PBE0-D3(BJ)'s unscaled harmonic vibrations. The entropy of modes under about 100 cm⁻¹ is damped by Grimme's formula. Only one conformer counts, so entropies and free energies of floppy molecules are rough. All the methods share these terms, and the spin–orbit shift.", "charges_and_bond_orders": "Intrinsic charges and spin populations come from the DFT code's own form of intrinsic atomic orbitals, and bond orders are Wiberg–Mayer indices in similar orbitals.", "spin_orbit_coupling": "Only degenerate radicals' first-order lowering is counted, from their PBE0 orbitals, or for a free atom from the DFT code's built-in PBE atom."}, "check_against_measurements": "On 25 measured binding enthalpies of neutral ligands (mostly CO on transition metals, and amines and ethers on group 13), ωB97M-V is off by a mean of 13 kJ/mol (12%), and misses the marks that were set beforehand. Its changes between like molecules are 52% off, and 23 of the 27 clear ones have the right sign. The other methods' mean errors are PBE0-D3(BJ) 14% (a miss), r²SCAN-D4 17% (a miss), ωB97M(2) 27% (a miss), CCSD(T) 9.9% on 18. CCSD(T)'s leaves out 2 cases with a free Cu atom or opposed spins, withheld by a rule made after this check showed that such values can be far off.", "check_of_the_search": "Of 139 random reactions that were searched again, with 2.5 times the effort and other random starts, 0 of 263 species and 2 of 32 saddles came out over 4 kJ/mol lower. The largest fall in a barrier was 41 kJ/mol (13%). The reaction enthalpies moved by a mean of 0.1 kJ/mol (0.04%). That leaves out 1 whose repeat hadn't ended.", "products_less_reactants": {"enthalpy_at_298_K_kJ_per_mol": {"ωB97M-V": 34.3, "PBE0-D3(BJ)": 43.3, "r²SCAN-D4": 43.2, "ωB97M(2)": 38.4, "CCSD(T)": 37.2}, "agreement": "The 5 values agree on its sign. They span 9 kJ/mol, or 26% of ωB97M-V's.", "its_parts_kJ_per_mol": {"ωB97M-V electronic energy": 41.7, "spin–orbit shift": 0.0, "PBE0-D3(BJ) zero-point energy": -9.2, "heating to 298 K": 1.9}, "PBE0-D3(BJ)_entropy_at_298_K_J_per_mol_K": 119, "ωB97M-V_Gibbs_energy_at_1_bar_kJ_per_mol": {"298 K": -1, "500 K": -25, "700 K": -48}, "D3(BJ)_dispersion's_part_of_PBE0's_value_kJ_per_mol": 6.2}, "the_broken_bond_in_PBE0-D3(BJ)": {"ligand": "AsH3", "distances_Å": {"Ga–As": 2.649}, "bond_order": 0.55, "relaxed_force_constant_N_per_m": 40, "ligand's_intrinsic_charge_e": 0.3, "ligand's_Bader_charge_e": 0.12, "electronic_energy_to_part_the_unrelaxed_fragments_kJ_per_mol": 60, "their_relaxation_afterwards_kJ_per_mol": {"the rest": -6, "the ligand": -4}}, "ceilings_on_the_rate": {"method": "A rough ceiling, as no path was searched: the equilibrium constant, times the rate at which the two products would rejoin if every collision of hard spheres 5 Å across did so, and at most kT/h. A barrier to rejoining, a change of spin or the need to line up makes the real rate lower, perhaps by powers of ten. It's the forward rate alone, in the high-pressure limit, so a small molecule at a reactor's pressure can be far slower, and a surface far faster. The rates aren't checked against measurements, and an error of 10 kJ/mol changes one 8-fold at 300 °C. The methods share their entropies, whose error can be tenfold too, and isn't in the spread.", "200 °C": {"log10_of_the_rate_per_s": {"ωB97M-V": 12.2, "PBE0-D3(BJ)": 11.2, "r²SCAN-D4": 11.3, "ωB97M(2)": 11.8, "CCSD(T)": 11.9}, "spread_across_methods_in_powers_of_ten": 1.0, "in_ωB97M-V": {"set_by": "the products' parting", "ΔH_kJ_per_mol": 32, "log10_of_the_prefactor_of_exp(−ΔH/RT)_per_s": 15.8}}, "300 °C": {"log10_of_the_rate_per_s": {"ωB97M-V": 12.8, "PBE0-D3(BJ)": 12.0, "r²SCAN-D4": 12.0, "ωB97M(2)": 12.5, "CCSD(T)": 12.6}, "spread_across_methods_in_powers_of_ten": 0.8, "in_ωB97M-V": {"set_by": "the products' parting", "ΔH_kJ_per_mol": 31, "log10_of_the_prefactor_of_exp(−ΔH/RT)_per_s": 15.6}}, "400 °C": {"log10_of_the_rate_per_s": {"ωB97M-V": 13.1, "PBE0-D3(BJ)": 12.5, "r²SCAN-D4": 12.5, "ωB97M(2)": 12.9, "CCSD(T)": 13.0}, "spread_across_methods_in_powers_of_ten": 0.6, "at the cap that kT/h sets": ["ωB97M-V"]}}, "species": [{"species": "GaH3(AsH3)", "name": "(arsine)trihydridogallium", "formula": "H6AsGa", "spin": "singlet", "starts_relaxed": {"by the learned potential": 32, "by DFT, until clearly higher": 6}, "in_PBE0-D3(BJ)": {"bonds_to_the_centre": [{"ligand": "H", "count": 3, "distances_Å": {"Ga–H": 1.559}, "bond_order": 0.95, "relaxed_force_constant_N_per_m": 217, "ligand's_intrinsic_charge_e": -0.16}, {"ligand": "AsH3", "count": 1, "distances_Å": {"Ga–As": 2.649}, "bond_order": 0.55, "relaxed_force_constant_N_per_m": 40, "ligand's_intrinsic_charge_e": 0.3}], "angles_degrees": {"As–Ga–H": [95, 96], "H–Ga–H": [119]}, "centre's_charge_e": {"intrinsic": 0.18, "Bader": 1.1}, "dipole_moment_D": 3.24, "highest_filled_level_eV": -7.99, "orbital_gap_eV": 7.12, "zero_point_energy_kJ_per_mol": 115.8, "entropy_at_298_K_J_per_mol_K": 322, "strongest_harmonic_infrared_bands_[cm⁻¹,km/mol]": [[691, 425], [751, 207], [1949, 480], [2255, 86], [2276, 91]], "atoms_Å": "Ga 0.000 0.000 0.000; H 0.200 -1.544 -0.090; H 1.157 0.882 0.560; H -1.121 0.671 -0.851; As -1.393 -0.056 2.253; H -2.691 -0.814 2.332; H -1.904 1.220 2.866; H -0.788 -0.621 3.511"}}, {"species": "GaH3", "name": "gallium trihydride", "formula": "H3Ga", "spin": "singlet", "starts_relaxed": {"by the learned potential": 16, "by DFT, until clearly higher": 3}, "in_PBE0-D3(BJ)": {"bonds_to_the_centre": [{"ligand": "H", "count": 3, "distances_Å": {"Ga–H": 1.554}, "bond_order": 0.95, "relaxed_force_constant_N_per_m": 228, "ligand's_intrinsic_charge_e": -0.16}], "angles_degrees": {"H–Ga–H": [120]}, "centre's_charge_e": {"intrinsic": 0.47, "Bader": 1.18}, "dipole_moment_D": 0.0, "highest_filled_level_eV": -8.59, "orbital_gap_eV": 6.77, "zero_point_energy_kJ_per_mol": 49.2, "entropy_at_298_K_J_per_mol_K": 218, "strongest_harmonic_infrared_bands_[cm⁻¹,km/mol]": [[732, 157], [766, 275], [1989, 496]], "atoms_Å": "Ga 0.000 0.000 0.000; H 0.301 0.939 -1.200; H 1.107 -0.299 1.048; H -1.408 -0.639 0.152"}}, {"species": "AsH3", "name": "arsine", "formula": "H3As", "smiles": "[AsH3]", "spin": "singlet"}], "run_times": ["search over shapes, conformers and spins, with the learned potential OrbMol-v2, 3 runs (4 to 8 atoms): 14 to 33 s each on 4 vCPUs (AMD EPYC).", "PBE0-D3(BJ) relaxations and vibrations, in the DFT code, 3 runs (4 to 8 atoms): 25 to 299 s each on 4 vCPUs (AMD EPYC).", "single points in four functionals, with PBE0's charges and bond orders, in the DFT code, 3 runs (4 to 8 atoms): 11 to 54 s each on 4 vCPUs (AMD EPYC).", "CCSD(T) in a triple-zeta basis, and MP2 in a quadruple-zeta one, in the DFT code (8 atoms): 21 s on 8 vCPUs (AMD EPYC).", "CCSD(T) in a triple-zeta basis, and MP2 in a quadruple-zeta one, in the DFT code, 2 runs (4 atoms): 5 to 6 s each on 4 vCPUs (AMD EPYC).", "PBE0-D3(BJ) single points of the two unrelaxed fragments, in the DFT code (4 atoms): 4 s on 4 vCPUs (AMD EPYC)."]}